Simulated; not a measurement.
{"material": "amorphous Hf₀.₉Ti₀.₁O₂ on monolayer MoS₂", "family": "amorphous insulators on monolayer channels", "design": {"channel": "MoS2", "host": "Hf", "guest": "Ti", "share": 0.1, "nitrogen": 0}, "what": "one periodic stack of amorphous Hf₀.₉Ti₀.₁O₂ and monolayer MoS₂, with two interfaces", "formula": "Hf33Mo12Ti4H8O78S24", "method": "A stack is periodic, with one perfect trigonal prismatic sheet of 12 formula units between the two faces of a film of the insulator. The film was melted and quenched alone by the learned potential PET-MAD, with every mass set to 25 u, and four hydrogens on each face, which extra anions balance (two H₂O in an oxide). Restraints kept it within 21 Å, the anions apart, and each hydrogen on an anion near its face. That potential, with D3's dispersion, laid the sheet on the film and set the stack's height. Then r²SCAN+rVV10 relaxed its atoms for up to about eight steps at Γ, and r²SCAN at one other k-point lined up the sheet and the film's middle by the potentials at their atoms. The insulator's edges are medians over 6 cells of the glass alone, which PET-MAD quenched and r²SCAN relaxed. They are from PBE0 with 1/ε∞ of exact exchange, in one snapshot of PET-MAD's zero-point and 300 K vibrations. The sheet is cut from the 2H crystal, as r²SCAN+rVV10 relaxes that. Its edges are the free sheet's in HSE06, each moved as spin–orbit coupling moves r²SCAN's. The code is our DFT code, but for the crystal, the spin–orbit shifts and the glass's ε∞, which are VASP's.", "check_against_measurements": {"summary": "This method failed its check, against 20 barriers for holes by photoemission on MoS₂ and WS₂ of one or more layers. A change of insulator was 1.31 eV off (root mean square), where 0.5 was allowed and predicting no change gives 1.28. The values were 1.0 eV off, and the worst, one each of TiO₂ and ZnO, 2.5 eV. Three changes of channel on silica were 0.95 eV off, against 0.57. Six conduction edges by internal photoemission were from 0.4 eV too low to 1.4 eV too high. These figures are from before hydrogen was tethered to the anions in the melt. The channel's gap, which the barrier for electrons subtracts, is unchecked, as are the density, the permittivity and the bonds.", "properties": {}}, "caveats": ["The barriers rest on the dipoles of the film's faces, which the potential and the assumed amount of hydrogen set, and the standard errors leave that out. The potential feels no long-range field, and nothing keeps a film unpolarised. So a stack's barriers are for the film's middle, between faces whose own can differ by 2 eV. An insulator that is grown on a sheet may meet it quite differently, and its screening of the sheet's gap isn't included.", "A stack has a gap if r²SCAN gives it over 0.3 eV at its one k-point. The others are averaged in, and the mean is unsound if they are the majority.", "By our own rule, a cell is partly crystallised if its cations' strongest Bragg peak is over half a perfect crystal's. Glassy ones have 0.15 to 0.4 of it, and some lie between.", "The hybrid's gaps of these glasses can miss those of real films by about 2 eV either way. Silica's is 9.9 eV against a measured 8.9 (Afanas'ev and Stesmans, 2000).", "The quick quench leaves defects in some films, such as molecules of water, or silicon with under four anions."], "against_photoemission": "This very pair wasn't compared. In the check's HfO₂ on multilayer MoS₂, the barrier for holes is 0.19 eV above the median of 2 series of measurements (whose values span 0.2 eV). This design may miss by another amount.", "this_stack": {"electron_barrier_ev": 1.611, "hole_barrier_ev": 2.122, "r2scan_gap_at_one_k_point_ev": 1.913}, "mean_of_all_stacks": {"electron_barrier_ev": 1.972, "hole_barrier_ev": 1.765, "percent_with_a_gap": 100.0}, "partly_crystallised": false, "strongest_bragg_peak_of_the_cations": 0.359, "closest_pair_across_without_hydrogen": {"atoms": "S–O", "angstrom": 2.96}, "hydrogens_on_no_anion": 0, "oxygens_with_two_or_more_hydrogens": 0, "quench_ps": 14.4, "structure_from_learned_potential": {"lattice_angstrom": [[11.0, 0.0, 0.0], [-5.5, 9.526, 0.0], [0.0, 0.0, 24.429]], "sites_fractional": [["Mo", 0.1637, 0.6748, 0.0573], ["S", 0.8291, 0.3403, 0.9938], ["S", 0.8304, 0.3408, 0.1211], ["Mo", 0.3307, 0.007, 0.0576], ["S", 0.9967, 0.6741, 0.9939], ["S", 0.9974, 0.6741, 0.1213], ["Mo", 0.1644, 0.1737, 0.058], ["S", 0.8295, 0.8401, 0.9952], ["S", 0.8307, 0.8413, 0.1216], ["Mo", 0.3309, 0.5084, 0.0581], ["S", 0.9983, 0.1743, 0.9944], ["S", 0.9977, 0.1766, 0.1199], ["Mo", 0.4972, 0.8406, 0.0577], ["S", 0.1649, 0.5086, 0.9937], ["S", 0.1632, 0.5084, 0.1211], ["Mo", 0.4977, 0.3406, 0.058], ["S", 0.1639, 0.007, 0.9942], ["S", 0.1641, 0.0071, 0.1214], ["Mo", 0.6633, 0.6737, 0.0583], ["S", 0.3299, 0.3409, 0.9952], ["S", 0.3309, 0.3413, 0.1218], ["Mo", 0.8295, 0.0072, 0.0578], ["S", 0.4973, 0.6739, 0.9942], ["S", 0.4974, 0.6751, 0.1218], ["Mo", 0.6632, 0.1733, 0.0577], ["S", 0.3311, 0.8411, 0.9937], ["S", 0.3304, 0.8408, 0.1211], ["Mo", 0.8309, 0.5077, 0.0578], ["S", 0.497, 0.1739, 0.9941], ["S", 0.4972, 0.1734, 0.1214], ["Mo", 0.9972, 0.8402, 0.058], ["S", 0.6644, 0.508, 0.9946], ["S", 0.6647, 0.5078, 0.1217], ["Mo", 0.9971, 0.3422, 0.0569], ["S", 0.6632, 0.0071, 0.994], ["S", 0.6634, 0.0075, 0.1215], ["Hf", 0.8235, 0.6439, 0.4853], ["O", 0.8469, 0.5549, 0.7713], ["O", 0.9243, 0.3971, 0.8536], ["Hf", 0.0252, 0.3891, 0.6669], ["O", 0.1637, 0.3027, 0.4022], ["Hf", 0.5622, 0.5202, 0.4014], ["Hf", 0.789, 0.3404, 0.4512], ["O", 0.253, 0.0367, 0.4164], ["O", 0.4868, 0.7735, 0.5099], ["O", 0.7042, 0.7073, 0.446], ["O", 0.0081, 0.3832, 0.7572], ["Hf", 0.4667, 0.188, 0.4062], ["O", 0.1495, 0.3756, 0.5998], ["Hf", 0.4451, 0.7498, 0.8163], ["O", 0.6874, 0.553, 0.686], ["O", 0.4707, 0.3351, 0.3643], ["O", 0.8692, 0.0921, 0.8747], ["O", 0.3882, 0.5453, 0.2689], ["O", 0.6642, 0.8246, 0.2519], ["O", 0.179, 0.0429, 0.5244], ["O", 0.3918, 0.2683, 0.4712], ["O", 0.401, 0.9065, 0.8081], ["Hf", 0.1576, 0.861, 0.4638], ["O", 0.169, 0.1207, 0.6371], ["O", 0.2206, 0.5619, 0.6991], ["O", 0.6093, 0.7791, 0.8581], ["Ti", 0.2696, 0.331, 0.6324], ["Hf", 0.5424, 0.9844, 0.5204], ["O", 0.9037, 0.9868, 0.5715], ["O", 0.6453, 0.7745, 0.6428], ["O", 0.3428, 0.9418, 0.5114], ["O", 0.0104, 0.7748, 0.5303], ["O", 0.4542, 0.8145, 0.3456], ["Hf", 0.5612, 0.0203, 0.745], ["O", 0.9188, 0.9198, 0.6701], ["O", 0.4286, 0.5928, 0.3927], ["O", 0.9779, 0.003, 0.4326], ["O", 0.9478, 0.096, 0.2312], ["Hf", 0.9523, 0.1953, 0.559], ["O", 0.7465, 0.7594, 0.7573], ["O", 0.554, 0.1908, 0.6914], ["Hf", 0.0224, 0.5614, 0.8071], ["O", 0.9096, 0.843, 0.8689], ["O", 0.2841, 0.0633, 0.8413], ["O", 0.9617, 0.4307, 0.409], ["O", 0.2102, 0.9062, 0.6249], ["O", 0.2283, 0.5995, 0.8181], ["Hf", 0.2234, 0.9197, 0.7845], ["O", 0.1685, 0.3049, 0.7003], ["O", 0.4354, 0.5682, 0.7803], ["O", 0.3545, 0.9312, 0.7091], ["O", 0.9305, 0.0931, 0.77], ["O", 0.9309, 0.9053, 0.311], ["Hf", 0.9032, 0.7272, 0.7182], ["O", 0.428, 0.4748, 0.6693], ["Hf", 0.8553, 0.8429, 0.3864], ["Hf", 0.6951, 0.1986, 0.628], ["O", 0.2047, 0.2901, 0.8124], ["Hf", 0.8611, 0.216, 0.8111], ["O", 0.6881, 0.4585, 0.4428], ["Hf", 0.0892, 0.3882, 0.4503], ["O", 0.4952, 0.0852, 0.5921], ["O", 0.7483, 0.1051, 0.2921], ["O", 0.2476, 0.5618, 0.4861], ["O", 0.9257, 0.1665, 0.6493], ["O", 0.7169, 0.0561, 0.5717], ["O", 0.7398, 0.6128, 0.5616], ["Ti", 0.8235, 0.9679, 0.2802], ["Hf", 0.3654, 0.2623, 0.8264], ["O", 0.067, 0.5731, 0.625], ["O", 0.0278, 0.906, 0.7621], ["O", 0.6735, 0.3709, 0.5991], ["O", 0.0957, 0.7187, 0.7328], ["O", 0.6698, 0.0296, 0.6766], ["O", 0.7298, 0.9212, 0.3571], ["Ti", 0.3588, 0.62, 0.5508], ["O", 0.9642, 0.7511, 0.4234], ["O", 0.685, 0.0066, 0.8021], ["O", 0.8874, 0.2441, 0.4866], ["O", 0.8294, 0.3763, 0.6797], ["Hf", 0.6827, 0.381, 0.737], ["Hf", 0.3479, 0.0878, 0.6622], ["O", 0.5123, 0.3534, 0.7711], ["Ti", 0.7773, 0.9571, 0.6351], ["Hf", 0.5792, 0.4877, 0.6099], ["O", 0.4386, 0.0472, 0.3421], ["O", 0.0901, 0.7575, 0.8417], ["O", 0.5545, 0.9525, 0.4378], ["Hf", 0.0361, 0.9088, 0.5938], ["O", 0.429, 0.5061, 0.5654], ["O", 0.1158, 0.2551, 0.5076], ["O", 0.2632, 0.1048, 0.7334], ["Hf", 0.3971, 0.7396, 0.4291], ["Hf", 0.0619, 0.0842, 0.7173], ["O", 0.6966, 0.2284, 0.779], ["O", 0.9398, 0.7149, 0.6371], ["O", 0.6649, 0.2134, 0.3888], ["Hf", 0.229, 0.7344, 0.6649], ["Hf", 0.2289, 0.4481, 0.767], ["O", 0.4058, 0.2715, 0.6038], ["Hf", 0.5329, 0.7006, 0.3093], ["Hf", 0.392, 0.1499, 0.5341], ["Hf", 0.7959, 0.9012, 0.8227], ["O", 0.89, 0.3321, 0.589], ["Hf", 0.8809, 0.5272, 0.5914], ["Hf", 0.6126, 0.0195, 0.3582], ["O", 0.3516, 0.7248, 0.6053], ["O", 0.8855, 0.5006, 0.5106], ["O", 0.4675, 0.3674, 0.8908], ["Hf", 0.5663, 0.658, 0.7136], ["Hf", 0.1666, 0.1576, 0.4493], ["O", 0.6694, 0.6434, 0.3411], ["O", 0.509, 0.8026, 0.7378], ["O", 0.5721, 0.1792, 0.4891], ["O", 0.2308, 0.7574, 0.4244], ["H", 0.3478, 0.9653, 0.3369], ["H", 0.3098, 0.458, 0.2806], ["H", 0.7826, 0.1873, 0.2697], ["H", 0.0388, 0.1055, 0.2262], ["H", 0.9481, 0.1236, 0.8992], ["H", 0.8884, 0.8256, 0.9074], ["H", 0.0236, 0.787, 0.8564], ["H", 0.5341, 0.4655, 0.8944]]}, "structure_after_r2scan": {"lattice_angstrom": [[11.0, 0.0, 0.0], [-5.5, 9.526, 0.0], [0.0, 0.0, 24.429]], "sites_fractional": [["Mo", 0.1359, 0.7151, 0.0561], ["S", 0.8013, 0.3814, 0.9919], ["S", 0.8022, 0.3815, 0.1199], ["Mo", 0.3024, 0.0479, 0.0562], ["S", 0.9687, 0.7143, 0.9923], ["S", 0.9686, 0.7145, 0.12], ["Mo", 0.1354, 0.215, 0.0569], ["S", 0.8012, 0.881, 0.9925], ["S", 0.8015, 0.881, 0.1198], ["Mo", 0.3017, 0.5482, 0.0569], ["S", 0.9702, 0.2158, 0.9926], ["S", 0.9681, 0.2167, 0.1196], ["Mo", 0.4691, 0.8814, 0.0562], ["S", 0.1366, 0.549, 0.992], ["S", 0.1346, 0.5483, 0.1202], ["Mo", 0.4683, 0.381, 0.0564], ["S", 0.1355, 0.0487, 0.9924], ["S", 0.1354, 0.0474, 0.1203], ["Mo", 0.6348, 0.7142, 0.0561], ["S", 0.3009, 0.3816, 0.9934], ["S", 0.3022, 0.3815, 0.1209], ["Mo", 0.8023, 0.0484, 0.0561], ["S", 0.4676, 0.7138, 0.9923], ["S", 0.4692, 0.7151, 0.1204], ["Mo", 0.6355, 0.2145, 0.0561], ["S", 0.3027, 0.8817, 0.992], ["S", 0.3025, 0.8813, 0.1201], ["Mo", 0.8015, 0.5478, 0.0561], ["S", 0.4687, 0.2145, 0.9924], ["S", 0.469, 0.2143, 0.1202], ["Mo", 0.9684, 0.8813, 0.0562], ["S", 0.6344, 0.5474, 0.9922], ["S", 0.6354, 0.548, 0.1202], ["Mo", 0.9689, 0.3826, 0.0556], ["S", 0.6356, 0.048, 0.992], ["S", 0.6359, 0.048, 0.1202], ["Hf", 0.8264, 0.6333, 0.4854], ["O", 0.8616, 0.5426, 0.7721], ["O", 0.9339, 0.3795, 0.8551], ["Hf", 0.0329, 0.3798, 0.6658], ["O", 0.1677, 0.2865, 0.4026], ["Hf", 0.5707, 0.5084, 0.3986], ["Hf", 0.7969, 0.3314, 0.4498], ["O", 0.2552, 0.0196, 0.4184], ["O", 0.4944, 0.761, 0.5092], ["O", 0.7082, 0.6952, 0.445], ["O", 0.0189, 0.3714, 0.7581], ["Hf", 0.4703, 0.1732, 0.4071], ["O", 0.1564, 0.3648, 0.5984], ["Hf", 0.4544, 0.7318, 0.8184], ["O", 0.6938, 0.5361, 0.6884], ["O", 0.4763, 0.3199, 0.3643], ["O", 0.8877, 0.078, 0.8742], ["O", 0.4053, 0.5467, 0.267], ["O", 0.6763, 0.8229, 0.2518], ["O", 0.1826, 0.0289, 0.5266], ["O", 0.3943, 0.2521, 0.4717], ["O", 0.4104, 0.8886, 0.8091], ["Hf", 0.1632, 0.8448, 0.4658], ["O", 0.1841, 0.1109, 0.6423], ["O", 0.2331, 0.5525, 0.6989], ["O", 0.6189, 0.7576, 0.8587], ["Ti", 0.2785, 0.3217, 0.6311], ["Hf", 0.548, 0.9711, 0.5215], ["O", 0.9138, 0.9783, 0.5749], ["O", 0.6598, 0.7628, 0.6458], ["O", 0.3476, 0.928, 0.5134], ["O", 0.015, 0.7579, 0.5334], ["O", 0.4589, 0.8039, 0.3455], ["Hf", 0.5732, 0.0052, 0.747], ["O", 0.9353, 0.9191, 0.6743], ["O", 0.4395, 0.5834, 0.392], ["O", 0.9767, 0.9925, 0.4339], ["O", 0.9547, 0.0759, 0.2248], ["Hf", 0.954, 0.1841, 0.5583], ["O", 0.759, 0.7445, 0.7592], ["O", 0.5659, 0.1823, 0.692], ["Hf", 0.0317, 0.5432, 0.8093], ["O", 0.9209, 0.8305, 0.8718], ["O", 0.2934, 0.0466, 0.8447], ["O", 0.9689, 0.4183, 0.4075], ["O", 0.2193, 0.8948, 0.6265], ["O", 0.2372, 0.5803, 0.818], ["Hf", 0.2365, 0.9042, 0.7872], ["O", 0.1675, 0.2941, 0.6962], ["O", 0.4433, 0.5498, 0.7808], ["O", 0.3703, 0.9184, 0.7088], ["O", 0.9292, 0.0728, 0.7676], ["O", 0.9417, 0.9033, 0.3124], ["Hf", 0.9177, 0.7177, 0.7209], ["O", 0.434, 0.459, 0.6715], ["Hf", 0.8609, 0.8332, 0.3865], ["Hf", 0.7082, 0.188, 0.629], ["O", 0.2001, 0.25, 0.7954], ["Hf", 0.8712, 0.1996, 0.8117], ["O", 0.6948, 0.4489, 0.4423], ["Hf", 0.0954, 0.375, 0.4498], ["O", 0.5039, 0.0748, 0.5934], ["O", 0.7754, 0.1052, 0.2993], ["O", 0.257, 0.547, 0.4856], ["O", 0.9206, 0.162, 0.6463], ["O", 0.7242, 0.0488, 0.5698], ["O", 0.7447, 0.601, 0.5619], ["Ti", 0.8369, 0.9643, 0.2787], ["Hf", 0.3653, 0.2411, 0.8244], ["O", 0.0759, 0.5668, 0.6261], ["O", 0.0418, 0.8959, 0.7655], ["O", 0.6868, 0.3635, 0.601], ["O", 0.1099, 0.7102, 0.7333], ["O", 0.6775, 0.0152, 0.6779], ["O", 0.7258, 0.8979, 0.3574], ["Ti", 0.3668, 0.6079, 0.5502], ["O", 0.9703, 0.7434, 0.4252], ["O", 0.6922, 0.9903, 0.8063], ["O", 0.8935, 0.2356, 0.4857], ["O", 0.8397, 0.3625, 0.6813], ["Hf", 0.6957, 0.3684, 0.7384], ["Hf", 0.3619, 0.0767, 0.6631], ["O", 0.5319, 0.3379, 0.7789], ["Ti", 0.794, 0.9477, 0.6398], ["Hf", 0.5897, 0.4756, 0.6117], ["O", 0.4444, 0.0335, 0.343], ["O", 0.0994, 0.7411, 0.843], ["O", 0.5613, 0.9412, 0.4382], ["Hf", 0.0461, 0.8995, 0.5965], ["O", 0.4346, 0.4933, 0.5685], ["O", 0.1193, 0.2414, 0.5076], ["O", 0.2854, 0.0926, 0.7375], ["Hf", 0.4054, 0.7278, 0.4284], ["Hf", 0.0872, 0.083, 0.7255], ["O", 0.71, 0.2125, 0.7783], ["O", 0.9445, 0.7063, 0.6391], ["O", 0.6693, 0.2016, 0.389], ["Hf", 0.2413, 0.7259, 0.6653], ["Hf", 0.2392, 0.4359, 0.7633], ["O", 0.4149, 0.2601, 0.6032], ["Hf", 0.5462, 0.6968, 0.3092], ["Hf", 0.3976, 0.1362, 0.5347], ["Hf", 0.805, 0.8848, 0.8248], ["O", 0.9003, 0.3294, 0.5872], ["Hf", 0.8935, 0.5222, 0.5893], ["Hf", 0.6189, 0.0077, 0.3595], ["O", 0.3599, 0.7155, 0.6039], ["O", 0.8922, 0.4915, 0.5086], ["O", 0.4238, 0.3632, 0.8879], ["Hf", 0.5792, 0.6444, 0.7157], ["Hf", 0.1688, 0.142, 0.4503], ["O", 0.6788, 0.6305, 0.3387], ["O", 0.5234, 0.7886, 0.7408], ["O", 0.576, 0.1653, 0.4893], ["O", 0.2362, 0.7415, 0.4268], ["H", 0.3552, 0.9509, 0.3357], ["H", 0.3194, 0.4643, 0.258], ["H", 0.8131, 0.1945, 0.2813], ["H", 0.048, 0.091, 0.2195], ["H", 0.9619, 0.11, 0.901], ["H", 0.9095, 0.8198, 0.911], ["H", 0.0338, 0.7713, 0.8582], ["H", 0.4995, 0.458, 0.8923]]}, "definitions": "The barrier for holes is the channel's valence edge less the insulator's, and that for electrons is the insulator's conduction edge less the channel's. By our own rule, the glass's valence edge passes over one filled level for every 20 anions, which in oxides usually puts it 0.2 to 0.7 eV under the highest, and with nitrogen can put it further. Its conduction edge passes over up to as many empty levels that are spread over fewer than ten atoms.", "run_times": ["r²SCAN and HSE06 on the channel in our DFT code, 2 runs (3 to 12 atoms): 8 to 30 s each on 16 vCPUs (AMD EPYC, Intel Xeon).", "melt, quench and vibrations of the glass with PET-MAD, 6 runs (99 atoms): 1,401 to 1,451 s each on 4 vCPUs (AMD EPYC).", "r²SCAN relaxation of the glass in our DFT code, 6 runs (99 atoms): 182 to 562 s each on 16 vCPUs (AMD EPYC).", "levels of the glass in our DFT code, once with HSE06 and twice with dielectric-dependent PBE0, 6 runs (99 atoms): 435 to 839 s each on 16 vCPUs (AMD EPYC, Intel Xeon).", "melt and quench of the film with PET-MAD, 16 runs (123 atoms): 1,902 to 2,553 s each on 4 vCPUs (AMD EPYC).", "relaxation of the sheet on the film with PET-MAD and D3, 16 runs (159 atoms): 427 to 635 s each on 4 vCPUs (AMD EPYC).", "r²SCAN+rVV10 relaxation of the stack in our DFT code, 16 runs (159 atoms): 98 to 175 s each on 16 vCPUs (AMD EPYC, Intel Xeon)."]}